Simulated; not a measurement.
{"formula": "C12H9Cl3N2Sn", "space_group": "P-1", "property": "spin–orbit splittings at the band edges", "method": {"name": "r²SCAN with spin–orbit coupling", "program": "dft", "known_error": "In our tests on 11 semiconductors with no atom heavier than tellurium, r²SCAN's split-off energies were typically 5% under the measured ones (in Carrier and Wei, arXiv:cond-mat/0403409), while its gaps are usually too narrow, and its spin splittings have had only one test against measurement (Sakano et al., arXiv:1205.3005)."}, "notes": ["The bands, and so the gap, were made self-consistent with spin–orbit coupling, with no atom moved.", "The crystal has an inversion, which with time reversal keeps every level twofold, so no band's spins are split.", "Coordinates of k are in the reciprocal axes of the conventional cell."], "caution": "The crystal's structure or ground state is in some doubt; see the notes after the results.", "structure": {"cell": {"a": 6.956, "b": 9.368, "c": 11.663, "alpha": 106.27, "beta": 102.86, "gamma": 102.61}, "sites": [["N", "2i", 0.2482, 0.4177, 0.4013], ["N", "2i", 0.2476, 0.5573, 0.4298], ["H", "2i", 0.2148, -0.0149, 0.095], ["H", "2i", 0.2147, 0.1208, 0.9396], ["H", "2i", 0.232, 0.1312, 0.3133], ["H", "2i", 0.2453, 0.4318, 0.611], ["H", "2i", 0.2451, 0.4005, 0.0024], ["H", "2i", 0.2578, 0.5742, 0.8282], ["H", "2i", 0.2469, 0.8459, 0.5201], ["H", "2i", 0.2575, 0.9861, 0.7346], ["H", "2i", 0.2642, 0.8497, 0.8903], ["Sn", "2i", 0.291, 0.6633, 0.2675], ["C", "2i", 0.2227, 0.1072, 0.1218], ["C", "2i", 0.2236, 0.1833, 0.0351], ["C", "2i", 0.2331, 0.1874, 0.2437], ["C", "2i", 0.239, 0.3418, 0.0701], ["C", "2i", 0.2442, 0.3447, 0.2778], ["C", "2i", 0.2492, 0.553, 0.6396], ["C", "2i", 0.2485, 0.631, 0.553], ["C", "2i", 0.2493, 0.4219, 0.1915], ["C", "2i", 0.2547, 0.6328, 0.7601], ["C", "2i", 0.2489, 0.7864, 0.5873], ["C", "2i", 0.2585, 0.7889, 0.7951], ["C", "2i", 0.2542, 0.8649, 0.7084], ["Cl", "2i", 0.0202, 0.7739, 0.2769], ["Cl", "2i", 0.3617, 0.7351, 0.0947], ["Cl", "2i", 0.3966, 0.1696, 0.5829]], "relaxed_in": "r²SCAN+rVV10", "starting_structure": "a measured one from the Crystallography Open Database"}, "values": {"r²SCAN_gap_without_the_coupling_eV": 1.86, "r²SCAN_gap_with_the_coupling_eV": 1.86, "valence_top_at": "zone-boundary point k = (0.5, −0.5, 0)", "conduction_bottom_at": "Γ", "valence_spin_splitting_meV": 0, "valence_spin_splitting_coefficient_α_eV_Å": 0, "conduction_spin_splitting_meV": 0, "conduction_spin_splitting_coefficient_α_eV_Å": 0}, "ground_state": {"method": "r²SCAN+rVV10", "program": "dft", "energy_above_hull_meV_per_atom": 290, "magnetic_order": "none"}, "notes_on_the_results": {"notes": ["Without the coupling, neither edge is a threefold level that lies clear of the other bands, so no split-off energy is given.", "The remaining notes are on the crystal's structure and ground state.", "In our tests on crystals of molecules, so narrow a gap in r²SCAN+rVV10 was typically 25 to 40% narrower than HSE06's, which may itself be too narrow."]}, "run_times": {"this_property": ["r²SCAN single point, 2 runs (54 atoms): 5 s (18 k-points) and 26 s (72 k-points) on 16 vCPUs.", "r²SCAN single point with band energies, 2 runs (54 atoms, 18 k-points): 16 s (bands at 83 k-points) and 20 s (bands at 37 k-points) on 16 vCPUs.", "r²SCAN+SOC single point with band energies (54 atoms, 18 k-points, with a search for the band edges over many further k-points): 19 s on 16 vCPUs (AMD EPYC).", "Together these used 23 vCPU-minutes."]}}